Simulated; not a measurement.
{"material": "amorphous SiO₂/largely crystalline HfO₂ with an oxide layer of 75% Lu and 25% Ho", "family": "dipole layers between amorphous silica and largely crystalline hafnia", "design": {"dopant": "Ho", "codopant": "Lu", "share": 75}, "added_cations_1e14_per_cm2": {"Ho": 1.81, "Lu": 5.44}, "method": "Learned potentials made this structure. NEP89 quenched the two films, and PET-MAD relaxed them, and then, with every mass set to 25 u, melted the middle of the stack at 5000 K, held it at 3200 K for 4.5 ps, cooled it to 1400 K in 9 ps and then to 100 K, and relaxed it. r²SCAN in our DFT code at 500 eV (PAW, Γ point, dipole correction) then relaxed it for up to 12 steps, towards 0.12 eV/Å. Atoms tagged 0 stayed where the potentials put them, and those tagged 2 moved as one body. The undoped stacks' and crystalline oxides' values were calculated beforehand in our DFT code, with the same PAW files. A threshold shift is the vacuum step of a blank, which is the same stack with a layer of HfO₂, less this stack's. The learned potential is poor for open 4f shells, so it melted Y in place of Ho, and only the DFT relaxation tells the two apart. There Ho is trivalent, with its 4f electrons held in the core, so their levels are left out of the gap.", "check_against_measurements": "This method missed its check: for six elements, differences between mean shifts were 0.32 V off, where 0.25 was allowed and predicting no change gives 0.44. That supports a large change's direction, and not its size. The other quantities are unchecked. No measured shift was compared for Ho. No measured shift was compared for Lu.", "limits": "There is no silicon channel, gate metal or fixed charge, and the layer was put at the interface by hand. The potentials have no explicit long-range electrostatics. PET-MAD's energies favour large dipoles more than r²SCAN's do, so it probably exaggerates differences between layers. The slab's free faces can set its gap. The melt's height is fixed by an assumed volume for each oxide, which the added thickness mostly repeats.", "note": "This is one small glass. Its step scatters from glass to glass by 0.6 to 1.2 V, depending on the layer, so only the mean of many is a prediction. A state's shares are as our DFT code divides it among the atoms, and another division would give other shares.", "caution": "Some of these results are doubtful; see the notes after them.", "zero_of_the_shifts": "The blank only adds HfO₂ to HfO₂, which should shift nothing, yet its vacuum step lies 0.26 ± 0.05 V from that of the stack with no layer, for an unknown cause. So the zero of these shifts is unsure by about that much, and those from the blank were mostly more negative than the measured ones. This layer's mean shift is negative from the blank and positive from the stack with no layer, so the calculation doesn't show which way it moves a threshold.", "threshold_shift_of_all_cells_V": {"mean": -0.136, "standard_error": 0.077, "cells": 128, "mean_from_the_stack_with_no_layer": 0.129}, "r2SCAN": {"vacuum_step_hafnia_less_silica_eV": -0.853, "slab_gap_eV": 4.062, "highest_filled_state_shares": {"O": 0.85, "Si": 0.01, "Hf": 0.03, "Lu": 0.11, "Ho": 0.0}, "lowest_empty_state_shares": {"O": 0.57, "Si": 0.05, "Hf": 0.11, "Lu": 0.19, "Ho": 0.08}, "threshold_shift_V": 0.105, "largest_force_left_eV_per_angstrom": 0.092, "dopants": {"Ho": {"effective_coordination_number": 4.4, "oxygen_bond_angstrom": 2.167, "share_of_its_oxygens_on_Si": 0.89, "share_of_its_oxygens_on_Hf": 0.11}, "Lu": {"effective_coordination_number": 5.14, "oxygen_bond_angstrom": 2.201, "share_of_its_oxygens_on_Si": 0.44, "share_of_its_oxygens_on_Hf": 0.68}}, "Si_O_Si_bridges": 40, "oxygens_on_one_Si": 16, "O_O_bonds": 0}, "structure_from_the_learned_potentials": {"cell_angstrom": [10.5, 10.5, 29.0], "elements": "O Si Si O Si Si O O O O O O O O Si Si O Si O O Si O Si O O O O O O O O O Si Si Si Si O Si O O O O O O O O O Si Si Si O O Si O Si Si Si O O Si O Si O O O O O O O O Si O O O O Hf O Hf Hf O O Hf O O Hf O O O O O O O O O Hf O O O O Hf Hf O Hf Hf Hf O O Hf O Hf O O Hf Hf Hf O Hf O Hf Hf O Hf O O O O O O O O O O O O Hf O O Hf O O Hf Hf O O O O O O O Lu Lu O O O Ho Lu Lu Ho Lu O O Lu O O", "tags": "00111101010010011110101010000111100000111001111110000100010111100000100121211221211121122222111212121221122221222221121211111112212111122221121211111111111111111111", "positions_angstrom": [[3.792, 8.636, 7.802], [7.759, 6.128, 6.069], [9.701, 1.172, 9.551], [4.043, 8.894, 12.381], [10.44, 8.773, 9.07], [0.52, 9.26, 12.025], [2.529, 9.743, 5.873], [4.031, 4.96, 9.952], [0.84, 8.974, 7.676], [9.602, 7.381, 9.091], [9.82, 1.981, 8.205], [0.315, 0.647, 6.185], [0.737, 8.761, 10.474], [5.934, 2.507, 5.779], [5.158, 8.145, 8.543], [5.609, 1.048, 12.338], [7.94, 3.664, 12.042], [3.214, 0.938, 9.244], [1.654, 10.487, 12.182], [5.305, 6.587, 8.161], [0.648, 2.042, 14.376], [7.894, 6.068, 7.68], [3.723, 5.92, 11.249], [7.062, 10.428, 5.733], [5.114, 6.278, 11.955], [6.581, 5.103, 5.621], [7.075, 1.338, 7.931], [5.059, 8.904, 5.496], [7.426, 7.683, 5.66], [5.264, 8.523, 10.115], [1.003, 8.113, 13.051], [5.842, 1.309, 10.717], [7.946, 3.562, 10.464], [0.003, 4.905, 6.208], [1.467, 10.311, 6.958], [2.9, 5.617, 6.002], [6.392, 8.9, 7.801], [5.436, 4.038, 6.086], [6.628, 10.258, 12.49], [3.061, 7.296, 10.523], [8.475, 1.911, 10.356], [0.161, 3.307, 6.055], [8.515, 2.015, 5.882], [6.616, 3.358, 9.558], [9.539, 9.808, 12.26], [0.31, 1.462, 10.674], [2.759, 1.934, 10.462], [6.318, 6.554, 15.541], [6.056, 1.851, 9.168], [7.073, 1.446, 6.312], [10.377, 5.223, 7.807], [4.625, 1.343, 8.51], [3.629, 8.592, 6.166], [8.814, 4.813, 9.853], [6.535, 8.962, 6.162], [9.963, 1.967, 6.585], [4.356, 5.309, 8.426], [0.796, 3.128, 15.627], [9.2, 5.596, 5.487], [1.656, 1.545, 11.607], [3.205, 9.997, 9.989], [3.735, 8.732, 10.814], [9.481, 10.11, 9.191], [1.372, 5.433, 5.534], [4.016, 4.548, 5.415], [2.956, 5.472, 7.628], [5.168, 4.098, 7.702], [2.117, 0.875, 8.031], [6.57, 7.674, 14.44], [3.246, 7.139, 5.594], [9.157, 5.873, 8.66], [9.791, 8.964, 17.97], [4.478, 7.335, 23.585], [4.552, 1.075, 19.738], [0.98, 10.149, 23.54], [8.097, 7.846, 18.111], [1.007, 3.838, 19.8], [0.98, 3.529, 22.05], [4.48, 8.781, 22.063], [2.828, 1.34, 17.914], [6.232, 4.944, 21.568], [2.727, 5.196, 19.455], [9.574, 2.046, 13.927], [6.107, 5.067, 14.91], [4.479, 3.528, 22.052], [7.538, 2.528, 15.808], [9.717, 1.228, 17.81], [6.231, 10.194, 21.578], [0.979, 4.894, 23.525], [7.977, 10.148, 23.539], [7.982, 4.896, 23.525], [2.73, 4.943, 21.569], [4.436, 9.025, 19.864], [8.07, 3.83, 19.893], [2.729, 0.007, 19.462], [7.977, 2.091, 23.581], [2.573, 5.348, 12.214], [7.977, 7.335, 23.584], [6.105, 3.875, 17.991], [6.228, 6.191, 23.155], [0.048, 4.996, 16.088], [4.477, 2.089, 23.583], [0.98, 8.782, 22.065], [9.688, 0.006, 19.412], [6.219, 10.371, 19.415], [2.73, 2.414, 21.768], [9.73, 7.668, 21.773], [7.979, 8.782, 22.064], [9.728, 10.194, 21.583], [6.312, 5.054, 19.513], [6.228, 7.668, 21.772], [2.728, 10.195, 21.581], [9.728, 6.189, 23.155], [9.728, 0.947, 23.164], [2.729, 6.19, 23.155], [9.756, 3.939, 17.72], [5.746, 1.546, 15.536], [0.979, 2.091, 23.58], [9.795, 5.106, 19.419], [6.228, 0.943, 23.162], [0.968, 1.02, 19.689], [1.034, 7.817, 18.373], [9.619, 5.196, 14.397], [0.964, 6.36, 19.786], [1.009, 9.041, 19.952], [4.706, 6.323, 19.314], [7.509, 6.631, 16.635], [9.728, 2.416, 21.77], [4.483, 10.147, 23.537], [4.41, 3.828, 19.94], [4.48, 4.894, 23.525], [6.258, 8.797, 17.965], [7.998, 6.301, 19.363], [2.668, 9.09, 17.911], [4.346, 7.889, 18.087], [9.73, 4.943, 21.568], [6.227, 2.415, 21.769], [7.978, 3.53, 22.051], [2.73, 7.669, 21.773], [2.649, 6.584, 17.872], [4.443, 2.525, 18.246], [2.729, 0.945, 23.163], [7.977, 9.015, 19.895], [0.979, 7.335, 23.584], [4.408, 2.876, 16.036], [6.451, 1.999, 13.452], [7.862, 1.014, 19.557], [4.867, 6.786, 16.357], [1.42, 2.494, 12.904], [1.019, 6.055, 13.301], [7.967, 2.492, 17.92], [1.364, 0.704, 14.865], [6.0, 1.188, 17.611], [10.156, 6.434, 17.579], [3.094, 10.171, 14.069], [7.767, 3.861, 14.166], [8.453, 1.058, 12.484], [6.12, 8.09, 12.489], [0.975, 2.38, 17.984], [2.873, 4.014, 17.809], [4.821, 10.359, 15.278], [3.718, 4.938, 16.013], [4.096, 1.112, 12.799], [1.775, 5.673, 15.248]]}, "structure_after_r2SCAN": {"cell_angstrom": [10.5, 10.5, 29.0], "elements": "O Si Si O Si Si O O O O O O O O Si Si O Si O O Si O Si O O O O O O O O O Si Si Si Si O Si O O O O O O O O O Si Si Si O O Si O Si Si Si O O Si O Si O O O O O O O O Si O O O O Hf O Hf Hf O O Hf O O Hf O O O O O O O O O Hf O O O O Hf Hf O Hf Hf Hf O O Hf O Hf O O Hf Hf Hf O Hf O Hf Hf O Hf O O O O O O O O O O O O Hf O O Hf O O Hf Hf O O O O O O O Lu Lu O O O Ho Lu Lu Ho Lu O O Lu O O", "tags": "00111101010010011110101010000111100000111001111110000100010111100000100121211221211121122222111212121221122221222221121211111112212111122221121211111111111111111111", "positions_angstrom": [[3.792, 8.636, 7.802], [7.759, 6.128, 6.069], [9.723, 1.172, 9.556], [4.125, 8.831, 12.384], [10.454, 8.766, 9.073], [0.621, 9.19, 12.013], [2.529, 9.743, 5.873], [4.055, 4.915, 9.938], [0.84, 8.974, 7.676], [9.594, 7.382, 9.103], [9.82, 1.981, 8.205], [0.315, 0.647, 6.185], [0.794, 8.725, 10.445], [5.934, 2.507, 5.779], [5.158, 8.145, 8.543], [5.7, 0.972, 12.289], [7.962, 3.743, 12.018], [3.231, 0.903, 9.235], [1.738, 10.428, 12.152], [5.305, 6.587, 8.161], [0.78, 1.953, 14.321], [7.894, 6.068, 7.68], [3.799, 5.885, 11.23], [7.062, 10.428, 5.733], [5.201, 6.242, 11.897], [6.581, 5.103, 5.621], [7.075, 1.338, 7.931], [5.059, 8.904, 5.496], [7.426, 7.683, 5.66], [5.301, 8.512, 10.107], [1.147, 8.038, 13.007], [5.896, 1.26, 10.677], [7.955, 3.559, 10.458], [0.003, 4.905, 6.208], [1.467, 10.311, 6.958], [2.9, 5.617, 6.002], [6.392, 8.9, 7.801], [5.436, 4.038, 6.086], [6.707, 10.169, 12.389], [3.118, 7.262, 10.522], [8.515, 1.922, 10.377], [0.161, 3.307, 6.055], [8.515, 2.015, 5.882], [6.631, 3.344, 9.553], [9.63, 9.682, 12.282], [0.339, 1.405, 10.688], [2.787, 1.909, 10.439], [6.504, 6.444, 15.428], [6.059, 1.843, 9.159], [7.073, 1.446, 6.312], [10.377, 5.223, 7.807], [4.625, 1.343, 8.51], [3.629, 8.592, 6.166], [8.812, 4.816, 9.84], [6.535, 8.962, 6.162], [9.963, 1.967, 6.585], [4.356, 5.309, 8.426], [0.985, 3.031, 15.553], [9.2, 5.596, 5.487], [1.715, 1.483, 11.586], [3.249, 9.966, 9.988], [3.787, 8.701, 10.822], [9.495, 10.105, 9.214], [1.372, 5.433, 5.534], [4.016, 4.548, 5.415], [2.956, 5.472, 7.628], [5.168, 4.098, 7.702], [2.117, 0.875, 8.031], [6.846, 7.504, 14.29], [3.246, 7.139, 5.594], [9.157, 5.873, 8.66], [10.028, 8.838, 17.835], [4.729, 7.203, 23.445], [4.795, 0.95, 19.623], [1.231, 10.017, 23.4], [8.338, 7.715, 17.98], [1.256, 3.718, 19.659], [1.231, 3.397, 21.91], [4.731, 8.649, 21.923], [3.071, 1.217, 17.789], [6.483, 4.812, 21.428], [2.969, 5.076, 19.322], [9.714, 1.978, 13.845], [6.219, 4.942, 14.849], [4.73, 3.396, 21.912], [7.74, 2.385, 15.714], [9.954, 1.104, 17.681], [6.483, 10.062, 21.438], [1.23, 4.762, 23.385], [8.228, 10.016, 23.399], [8.233, 4.763, 23.385], [2.981, 4.811, 21.429], [4.675, 8.895, 19.725], [8.31, 3.7, 19.76], [2.97, -0.123, 19.328], [8.228, 1.959, 23.441], [2.684, 5.275, 12.2], [8.228, 7.203, 23.443], [6.34, 3.744, 17.861], [6.48, 6.058, 23.015], [0.233, 4.893, 16.013], [4.728, 1.957, 23.443], [1.231, 8.65, 21.925], [9.931, -0.13, 19.274], [6.459, 10.237, 19.284], [2.981, 2.282, 21.628], [9.981, 7.536, 21.633], [8.23, 8.65, 21.924], [9.979, 10.062, 21.443], [6.557, 4.927, 19.378], [6.48, 7.536, 21.632], [2.98, 10.063, 21.44], [9.98, 6.057, 23.015], [9.979, 0.815, 23.024], [2.98, 6.058, 23.015], [9.969, 3.822, 17.616], [5.96, 1.392, 15.464], [1.23, 1.959, 23.439], [10.028, 4.992, 19.31], [6.48, 0.811, 23.022], [1.207, 0.89, 19.558], [1.274, 7.699, 18.234], [9.758, 5.1, 14.352], [1.197, 6.242, 19.648], [1.265, 8.911, 19.81], [4.964, 6.194, 19.156], [7.682, 6.471, 16.536], [9.979, 2.284, 21.629], [4.734, 10.015, 23.397], [4.65, 3.704, 19.806], [4.731, 4.762, 23.385], [6.499, 8.665, 17.83], [8.234, 6.175, 19.231], [2.91, 8.97, 17.763], [4.583, 7.77, 17.958], [9.981, 4.811, 21.427], [6.478, 2.283, 21.628], [8.229, 3.398, 21.91], [2.981, 7.537, 21.633], [2.89, 6.462, 17.755], [4.675, 2.399, 18.139], [2.98, 0.813, 23.022], [8.223, 8.872, 19.752], [1.23, 7.203, 23.444], [4.624, 2.725, 15.92], [6.592, 1.895, 13.379], [8.101, 0.873, 19.441], [5.043, 6.724, 16.187], [1.543, 2.446, 12.873], [1.104, 5.973, 13.246], [8.201, 2.357, 17.826], [1.478, 0.605, 14.794], [6.226, 1.037, 17.506], [10.355, 6.331, 17.461], [3.235, 10.113, 14.034], [7.912, 3.77, 14.131], [8.559, 0.933, 12.466], [6.212, 8.032, 12.425], [1.214, 2.265, 17.875], [3.122, 3.895, 17.675], [5.025, 10.222, 15.131], [3.939, 4.81, 15.867], [4.189, 1.049, 12.753], [1.943, 5.59, 15.156]]}, "notes_on_the_results": {"known_limit": "Where our DFT code holds a lanthanide's 4f shell in the core, it uses pslibrary's PAW files with an added f projector. That projector was set by agreement with VASP, so a repeat in VASP isn't wholly independent. "}, "run_times": ["melt and quench of 2 cells with the learned potential PET-MAD, 64 runs (164 atoms): 2,231 to 6,120 s each on 4 vCPUs (AMD EPYC, Intel Xeon).", "r²SCAN relaxation in our DFT code, 128 runs (164 atoms): 119 to 1,340 s each on 16 vCPUs (AMD EPYC, Intel Xeon).", "HSE06 single point in our DFT code, 4 runs (164 atoms): 562 to 1,025 s each on 16 vCPUs (AMD EPYC, Intel Xeon)."]}